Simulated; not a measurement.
{"formula": "HfV2O7", "space_group": "Pa-3", "property": "point defect", "of": {"defect": "interstitial O"}, "method": {"name": "HSE06 supercell at one k-point, with the atoms held where r²SCAN left them after a search in PBEsol, and corrected for its size", "program": "VASP 6.6.1, with our DFT code for the band gap and the permittivities, and pydefect 0.10.1 for the correction", "known_error": "This sort of defect wasn't checked systematically, but donors' levels deeper than 0.1 eV were 0.3 eV from measured ones on average, and anion vacancies' 0.5 eV."}, "notes": ["VASP then ran HSE06 on six of the defect's structures and on the perfect cell, with the atoms held. Those are the states that were stable in r²SCAN or might become so, and the hybrid hasn't tested any other charge. The valence-band top is the perfect cell's highest level, moved by r²SCAN's step from its k-point to the true top, and the gap of 4.1 eV is HSE06's by our DFT code. These values leave out spin–orbit coupling, which hardly changes the ground state's gap.", "Each charge's spin was chosen at a k-point that splits degenerate levels, and in PBEsol unless another came close there, so a higher one may be the true one. Only its likeliest places were calculated, so a lower one may have been missed. Only the nearest neighbours are listed, so longer bonds may be left out.", "The remaining notes are on the crystal's structure and ground state.", "In our tests on thirteen oxides of pentavalent V, the gap in r²SCAN was from 13% narrower than the measured one to 30% wider, and more often wider."], "caution": "Some of these results are doubtful; see the notes after them.", "structure": {"cell": {"a": 8.874}, "sites": [["Hf", "4a", 0, 0, 0], ["V", "8c", 0.3854, 0.3854, 0.3854], ["O", "4b", 0.5, 0.5, 0.5], ["O", "24d", 0.0634, 0.7039, 0.4078]], "relaxed_in": "r²SCAN", "starting_structure": "a calculated one from the Materials Project"}, "values": {"host_band_gap_eV": 4.14, "stable_charges": [2, 1, 0, -2], "transition_levels": [{"charges": "+2/+1", "above_valence_band_eV": 0.59, "below_conduction_band_eV": 3.56}, {"charges": "+1/0", "above_valence_band_eV": 1.62, "below_conduction_band_eV": 2.53}, {"charges": "0/-2", "above_valence_band_eV": 2.49, "below_conduction_band_eV": 1.65}]}, "ground_state": {"method": "r²SCAN", "program": "our DFT code", "energy_above_hull_meV_per_atom": 0, "magnetic_order": "none"}, "notes_on_the_results": {"notes": ["Charges from +2 to −2 were calculated, in a supercell of 80 atoms whose images lie 12.6 Å apart. There, at one mean-value k-point, away from Γ, VASP relaxed 16 defect structures with PBEsol, and then, with r²SCAN, the best at each charge that the defect held. A relaxation stops, often at its first step in the second functional, once it is predicted to gain under 4 meV more in the first or 8 meV in the second, and that gain is counted. One that runs out of steps may have up to 50 meV left. The size correction (after Kumagai and Oba) uses a static permittivity of 14.4.", "As the Fermi level rises through the gap, the defect's charge goes from +2 to +1, then 0, then −2. (+2/+1) lies 0.59 eV above the valence-band top and 3.56 eV below the conduction-band bottom. (+1/0) lies 1.62 eV above the valence-band top and 2.53 eV below the conduction-band bottom. (0/−2) lies 2.49 eV above the valence-band top and 1.65 eV below the conduction-band bottom. It takes more than one electron at once (negative U), and there the charge −1 lies 0.83 eV higher.", "Counting from the valence-band top, the study from r²SCAN's energies, in the same gap, has (+2/+1) at 0.38 eV; (+1/0) at 1.55 eV; (0/−2) at 2.47 eV.", "At a charge of −2, it has 1 V at 1.62 Å, and one V atom has moved 1.0 Å towards it. At a charge of 0, it has 1 O at 1.50 Å, and one O atom has moved 0.9 Å away from it. At a charge of +1, with one unpaired electron and 92% of the atoms' spin on two O, it has 1 O at 1.37 Å. At a charge of +2, it has 2 O at 1.47 Å.", "At a charge of +1, HSE06 leaves a force of 2.0 eV/Å, net of any in the perfect cell, on an atom, so that state might gain up to some tenths of an eV by relaxing.", "In the study in r²SCAN, the last hole at a charge of +2 is bound hardly more deeply, if at all, than one that traps itself in the perfect crystal, which gains 0.54 eV with its self-interaction avoided. So it may belong or pass to the host, and that charge may not be stable. In such a compound of V, HSE06's gap may be too wide as well as too narrow, and the levels' depths err with it."]}, "run_times": {"this_property": ["Our DFT code, HSE06 single point with band energies (40 atoms, 3×3×3 k-mesh, bands at 1 k-point): 2.8 min on 32 vCPUs (AMD EPYC).", "Our DFT code, r²SCAN single point with band energies (40 atoms, 32 k-points, bands at 4 k-points): 17 s on 4 vCPUs (AMD EPYC 9R45).", "Our DFT code, r²SCAN DFPT Γ-point phonons, permittivity and Born charges with their ground state (40 atoms, 3×3×3 k-mesh, further k-points of its own for the field's response): 12 min on 4 vCPUs (Intel Xeon Platinum 8259CL).", "pydefect, finite-size charge corrections, 27 runs: 2 to 3 s each on 4 vCPUs (AMD EPYC), summing to 63 s.", "Its runs, timed or not, include those on the perfect crystal, and the semilocal search for the defect's structures."]}}